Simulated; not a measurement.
{"formula": "Rb3U2PuO9", "space_group": "P-3m1", "property": "band gap", "method": {"name": "HSE06, without phonons or spin–orbit coupling", "program": "dft", "known_error": "We have no test on such magnets, and in our tests on four magnetic dioxides of actinides HSE06 missed the measured gap by 0.3 eV on average."}, "notes": ["Whether the gap is direct is judged in the zone of the magnetic cell, which is twice as large as the crystal's primitive cell and folds its bands.", "HSE06 with spin–orbit coupling isn't set up here for magnets.", "Spin–orbit coupling, which is left out, splits a partly filled f shell, and may change this gap markedly.", "The remaining notes are on the crystal's structure and ground state.", "A partly filled 5f shell has several states in r²SCAN, and a calculation can end in one that is up to 0.1 eV per atom above the lowest, with another gap and another ranking of the magnetic orders.", "The ground state's moments on uranium and plutonium are the spins alone, without the orbital moments that spin–orbit coupling brings. The real moments on uranium and plutonium, and their order, may be quite different, or they may vanish.", "r²SCAN can give a metal moments that are too large, or that the real one lacks, and can choose the wrong order."], "caution": "Some of these results are doubtful; see the notes after them.", "values": {"band_gap_eV": 1.31, "gap_type": "indirect", "least_direct_gap_eV": 1.46, "band_gap_with_spin_orbit_eV": null}, "structure": {"cell": {"a": 6.13, "c": 7.495}, "sites": [["Rb", "1a", 0, 0, 0], ["Rb", "2d", "1/3", "2/3", 0.3352], ["U", "2d", "1/3", "2/3", 0.833], ["Pu", "1b", 0, 0, 0.5], ["O", "3e", 0.5, 0, 0], ["O", "6i", 0.1722, 0.8278, 0.6729]], "relaxed_in": "r²SCAN", "starting_structure": "a calculated one from the Alexandria database"}, "ground_state": {"method": "r²SCAN", "program": "dft", "energy_above_hull_meV_per_atom": 46, "band_gap_eV": 0.0, "band_gap_with_spin_orbit_eV": 0.0, "magnetic_order": "antiferromagnetic", "kind_of_order_is_decided_in_this_method": false}, "notes_on_the_results": {"notes": ["The moments change markedly in HSE06: one on U is 0.85 μB and has turned over, against 0.45 μB in r²SCAN.", "The structure was relaxed as a metal's, since r²SCAN leaves it no gap.", "The remaining notes are on the crystal's structure and ground state.", "The magnetic order is undecided, since the lowest states are too close to rank with confidence.", "A distortion to a lower symmetry strains the crystal by up to 0.3% and shifts atoms by up to 0.02 Å, which is averaged out in the structure that is given.", "The ground state's Fermi level lies less than 0.1 eV above a gap of about 0.7 eV, with 2 electrons between them for every 30 atoms, and less than 0.1 eV below a gap of about 0.5 eV, with 2 holes between them for every 30 atoms. r²SCAN puts the filled 5f levels of uranium and plutonium too high and the empty ones too low, which can close a gap. Such salts are usually insulators, so the real crystal may well have a gap."]}, "run_times": {"this_property": ["HSE06 single point with band energies, 2 runs (30 atoms, 30 k-points, bands at 6 k-points, spin-polarised): 15 to 30 min each on 32 vCPUs (Intel Xeon).", "PBEsol+U single point, 2 runs (30 atoms, 9 k-points, spin-polarised): 32 to 49 s each on 4 vCPUs (Intel Xeon).", "PBEsol+U single point (30 atoms, 9 k-points, spin-polarised): 1.7 min on 16 vCPUs (Intel Xeon).", "PBEsol+U search for the lowest filling of the orbitals (30 atoms, 9 k-points, spin-polarised, light settings): 3.9 min on 4 vCPUs (Intel Xeon).", "Together these used 25 vCPU-hours."]}}